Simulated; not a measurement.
{"material": "amorphous SiO₂/largely crystalline HfO₂ with an oxide layer of 50% Dy and 50% Sr", "family": "dipole layers between amorphous silica and largely crystalline hafnia", "design": {"dopant": "Dy", "codopant": "Sr", "share": 50}, "added_cations_1e14_per_cm2": {"Dy": 3.63, "Sr": 3.63}, "method": "Learned potentials made this structure. NEP89 quenched the two films, and PET-MAD relaxed them, and then, with every mass set to 25 u, melted the middle of the stack at 5000 K, held it at 3200 K for 4.5 ps, cooled it to 1400 K in 9 ps and then to 100 K, and relaxed it. r²SCAN in our DFT code at 500 eV (PAW, Γ point, dipole correction) then relaxed it for up to 12 steps, towards 0.12 eV/Å. Atoms tagged 0 stayed where the potentials put them, and those tagged 2 moved as one body. The undoped stacks' and crystalline oxides' values were calculated beforehand in our DFT code, with the same PAW files. A threshold shift is the vacuum step of a blank, which is the same stack with a layer of HfO₂, less this stack's. The learned potential is poor for open 4f shells, so it melted Y in place of Dy, and only the DFT relaxation tells the two apart. There Dy is trivalent, with its 4f electrons held in the core, so their levels are left out of the gap.", "check_against_measurements": "This method missed its check: for six elements, differences between mean shifts were 0.32 V off, where 0.25 was allowed and predicting no change gives 0.44. That supports a large change's direction, and not its size. The other quantities are unchecked. Measured with Dy alone, in other stacks: about −0.25 V from a 1 nm cap, of which an unknown share reached the interface (Van Elshocht et al., Journal of Vacuum Science and Technology B 27, 209, 2009). Measured with Sr alone, in other stacks: the most negative of five caps of unknown dose (Kirsch et al., Applied Physics Letters, 2008), whose shifts were 0.25 to 0.6 V in size (Sivasubramani et al., VLSI Symposium 2007).", "limits": "There is no silicon channel, gate metal or fixed charge, and the layer was put at the interface by hand. The potentials have no explicit long-range electrostatics. PET-MAD's energies favour large dipoles more than r²SCAN's do, so it probably exaggerates differences between layers. The slab's free faces can set its gap. The melt's height is fixed by an assumed volume for each oxide, which the added thickness mostly repeats.", "note": "This is one small glass. Its step scatters from glass to glass by 0.6 to 1.2 V, depending on the layer, so only the mean of many is a prediction. A state's shares are as our DFT code divides it among the atoms, and another division would give other shares.", "caution": "Some of these results are doubtful; see the notes after them.", "zero_of_the_shifts": "The blank only adds HfO₂ to HfO₂, which should shift nothing, yet its vacuum step lies 0.26 ± 0.05 V from that of the stack with no layer, for an unknown cause. So the zero of these shifts is unsure by about that much, and those from the blank were mostly more negative than the measured ones.", "threshold_shift_of_all_cells_V": {"mean": -0.905, "standard_error": 0.085, "cells": 127, "mean_from_the_stack_with_no_layer": -0.65}, "r2SCAN": {"vacuum_step_hafnia_less_silica_eV": 0.051, "slab_gap_eV": 3.895, "highest_filled_state_shares": {"Si": 0.03, "O": 0.95, "Hf": 0.0, "Dy": 0.0, "Sr": 0.02}, "lowest_empty_state_shares": {"Si": 0.28, "O": 0.68, "Hf": 0.0, "Dy": 0.01, "Sr": 0.02}, "threshold_shift_V": -1.298, "largest_force_left_eV_per_angstrom": 0.094, "dopants": {"Dy": {"effective_coordination_number": 5.52, "oxygen_bond_angstrom": 2.261, "share_of_its_oxygens_on_Si": 0.22, "share_of_its_oxygens_on_Hf": 0.67}, "Sr": {"effective_coordination_number": 4.07, "oxygen_bond_angstrom": 2.48, "share_of_its_oxygens_on_Si": 0.43, "share_of_its_oxygens_on_Hf": 0.43}}, "Si_O_Si_bridges": 45, "oxygens_on_one_Si": 6, "O_O_bonds": 0}, "structure_from_the_learned_potentials": {"cell_angstrom": [10.5, 10.5, 29.0], "elements": "Si O O O O O O Si O Si O O Si O Si Si O O O O O O O Si O Si Si Si O Si O O Si O Si O O O Si Si O O O O O O Si Si O O O O O O Si Si O O O O O Si Si O O O O Si O Si O Si Hf O O Hf O O Hf Hf Hf O O Hf O O Hf O O O O O O Hf Hf O O Hf O O O O O O O O Hf O O Hf O O Hf Hf O O Hf O O O O O O Hf O Hf O O O Hf O O O Hf Hf Hf Hf O O O O O Hf Hf O O Dy O Dy O O Sr O O Sr O O Dy Sr Dy Sr O", "tags": "111010101010111010011001010101100011111010010110000111001101001101000001211112221112221121212212111211121112221221221211222121111212212121212222111111111111111111", "positions_angstrom": [[5.58, 3.993, 12.87], [9.254, 9.073, 11.357], [0.9, 7.712, 12.116], [4.388, 4.452, 6.077], [2.394, 6.251, 13.649], [7.135, 4.186, 6.01], [2.391, 2.051, 12.286], [8.097, 5.47, 6.385], [4.519, 3.493, 11.672], [2.338, 1.19, 5.821], [6.337, 1.114, 9.823], [5.652, 2.505, 7.454], [5.902, 6.323, 9.045], [7.357, 6.515, 9.75], [0.841, 1.546, 12.52], [0.326, 8.301, 8.446], [5.376, 9.148, 10.654], [5.387, 7.601, 8.055], [7.51, 8.94, 6.988], [0.869, 10.454, 11.961], [4.228, 7.422, 15.191], [2.685, 3.723, 7.789], [7.8, 0.941, 7.578], [0.335, 3.897, 10.683], [9.202, 10.196, 5.432], [5.842, 0.151, 11.035], [0.176, 9.542, 5.764], [1.044, 6.152, 12.714], [9.549, 5.746, 5.684], [3.693, 2.151, 11.32], [9.632, 4.92, 10.192], [5.148, 8.707, 5.793], [6.307, 1.23, 8.226], [0.181, 9.492, 7.378], [0.382, 9.033, 11.298], [4.778, 5.156, 13.804], [9.531, 7.566, 9.236], [5.016, 6.553, 10.398], [8.855, 6.076, 9.313], [5.132, 10.328, 6.049], [2.073, 3.87, 16.336], [1.743, 5.409, 5.849], [5.978, 4.854, 8.291], [1.246, 4.998, 11.541], [0.517, 6.892, 7.656], [3.332, 1.942, 9.719], [3.984, 6.549, 13.854], [0.481, 6.482, 6.082], [0.49, 7.967, 5.296], [2.345, 2.781, 5.364], [3.814, 0.568, 5.504], [7.11, 10.466, 12.06], [1.027, 8.952, 9.772], [10.416, 2.661, 11.713], [2.765, 4.144, 6.219], [6.256, 7.944, 6.724], [6.912, 4.682, 12.384], [4.399, 7.605, 12.652], [8.501, 5.274, 7.961], [4.605, 0.869, 11.759], [6.557, 0.323, 5.386], [7.849, 10.387, 6.317], [7.987, 9.091, 12.358], [6.97, 7.794, 12.167], [1.267, 0.123, 5.192], [1.011, 3.018, 9.452], [5.297, 0.058, 7.675], [2.272, 2.344, 8.534], [1.971, 1.234, 7.405], [5.749, 4.013, 6.9], [7.004, 6.656, 6.105], [5.462, 7.721, 11.441], [9.956, 2.22, 23.373], [4.559, 0.463, 19.658], [7.075, 3.936, 20.106], [0.421, 5.772, 19.682], [7.079, 0.489, 20.09], [3.558, 3.969, 23.8], [2.116, 7.467, 22.278], [4.707, 5.717, 23.366], [3.01, 3.995, 18.315], [7.086, 7.476, 20.072], [4.578, 7.484, 19.949], [9.954, 5.719, 23.382], [5.956, 5.718, 21.781], [5.998, 0.467, 23.747], [0.405, 2.211, 19.757], [1.839, 4.025, 20.063], [8.807, 7.47, 23.808], [1.843, 9.149, 18.272], [8.81, 0.476, 23.808], [1.825, 0.46, 20.124], [8.808, 3.968, 23.803], [4.705, 9.215, 23.372], [0.412, 9.195, 19.694], [0.706, 9.212, 21.796], [9.457, 3.969, 16.256], [8.509, 3.999, 18.136], [9.798, 4.04, 19.746], [0.749, 3.971, 23.746], [9.788, 7.461, 19.945], [4.241, 5.729, 18.099], [2.379, 0.591, 16.301], [3.234, 9.216, 21.984], [9.649, 2.18, 18.134], [1.738, 5.874, 18.106], [3.127, 7.446, 18.57], [8.486, 2.22, 21.984], [0.75, 0.469, 23.746], [7.372, 7.469, 22.275], [9.657, 5.897, 17.96], [3.558, 7.467, 23.799], [9.957, 9.219, 23.383], [5.713, 5.617, 19.642], [8.485, 9.221, 21.997], [3.23, 5.718, 21.983], [8.391, 0.516, 18.327], [0.713, 2.218, 21.791], [4.548, 3.924, 19.816], [7.124, 2.268, 18.047], [0.704, 5.722, 21.794], [3.237, 2.216, 21.99], [5.999, 3.974, 23.747], [5.733, 2.256, 19.56], [3.559, 0.465, 23.803], [5.685, 9.264, 19.677], [4.235, 2.304, 17.902], [4.334, 9.035, 17.881], [5.82, 2.79, 13.91], [7.372, 0.47, 22.28], [1.85, 7.43, 20.176], [8.484, 5.72, 21.993], [5.998, 7.464, 23.742], [8.29, 7.406, 18.404], [7.369, 3.971, 22.274], [2.957, 0.456, 18.294], [4.705, 2.218, 23.379], [9.791, 0.428, 19.862], [5.959, 2.224, 21.796], [0.803, 7.808, 15.682], [0.748, 7.47, 23.756], [5.959, 9.214, 21.789], [2.12, 3.967, 22.274], [2.122, 0.466, 22.276], [9.528, 9.122, 18.078], [0.452, 1.494, 14.07], [0.614, 5.612, 16.072], [8.968, 0.545, 16.295], [9.534, 8.969, 15.811], [7.899, 7.6, 16.278], [1.707, 2.165, 18.262], [2.483, 9.219, 14.795], [6.981, 9.303, 18.113], [8.448, 9.157, 13.876], [4.129, 2.15, 15.453], [10.368, 5.775, 13.741], [5.543, 0.021, 15.29], [5.825, 8.72, 16.221], [7.488, 1.168, 14.405], [0.467, 2.136, 16.247], [7.984, 5.937, 13.972], [7.107, 5.624, 18.149]]}, "structure_after_r2SCAN": {"cell_angstrom": [10.5, 10.5, 29.0], "elements": "Si O O O O O O Si O Si O O Si O Si Si O O O O O O O Si O Si Si Si O Si O O Si O Si O O O Si Si O O O O O O Si Si O O O O O O Si Si O O O O O Si Si O O O O Si O Si O Si Hf O O Hf O O Hf Hf Hf O O Hf O O Hf O O O O O O Hf Hf O O Hf O O O O O O O O Hf O O Hf O O Hf Hf O O Hf O O O O O O Hf O Hf O O O Hf O O O Hf Hf Hf Hf O O O O O Hf Hf O O Dy O Dy O O Sr O O Sr O O Dy Sr Dy Sr O", "tags": "111010101010111010011001010101100011111010010110000111001101001101000001211112221112221121212212111211121112221221221211222121111212212121212222111111111111111111", "positions_angstrom": [[5.618, 4.023, 12.694], [9.225, 8.973, 11.351], [0.909, 7.654, 12.051], [4.388, 4.452, 6.077], [2.388, 6.078, 13.498], [7.135, 4.186, 6.01], [2.321, 2.023, 12.25], [8.097, 5.47, 6.385], [4.443, 3.508, 11.619], [2.338, 1.19, 5.821], [6.267, 1.183, 9.81], [5.652, 2.505, 7.454], [5.886, 6.321, 9.048], [7.336, 6.538, 9.73], [0.754, 1.504, 12.386], [0.326, 8.301, 8.446], [5.241, 9.21, 10.55], [5.387, 7.601, 8.055], [7.51, 8.94, 6.988], [0.841, 10.413, 11.857], [4.12, 7.369, 15.056], [2.685, 3.723, 7.789], [7.8, 0.941, 7.578], [0.296, 3.876, 10.587], [9.202, 10.196, 5.432], [5.772, 0.176, 10.981], [0.176, 9.542, 5.764], [1.024, 6.069, 12.584], [9.549, 5.746, 5.684], [3.641, 2.152, 11.307], [9.606, 4.925, 10.154], [5.148, 8.707, 5.793], [6.307, 1.23, 8.226], [0.181, 9.492, 7.378], [0.35, 8.969, 11.263], [4.938, 5.328, 13.516], [9.504, 7.582, 9.2], [4.956, 6.565, 10.362], [8.831, 6.092, 9.307], [5.132, 10.328, 6.049], [1.932, 3.785, 16.014], [1.743, 5.409, 5.849], [5.978, 4.854, 8.291], [1.267, 4.944, 11.394], [0.517, 6.892, 7.656], [3.305, 1.919, 9.712], [3.933, 6.553, 13.685], [0.481, 6.482, 6.082], [0.49, 7.967, 5.296], [2.345, 2.781, 5.364], [3.814, 0.568, 5.504], [7.094, 10.471, 11.898], [1.037, 8.915, 9.756], [10.359, 2.621, 11.568], [2.765, 4.144, 6.219], [6.256, 7.944, 6.724], [6.994, 4.534, 12.137], [4.195, 7.72, 12.528], [8.501, 5.274, 7.961], [4.577, 0.901, 11.775], [6.557, 0.323, 5.386], [7.849, 10.387, 6.317], [7.893, 9.071, 12.271], [6.812, 7.847, 12.075], [1.267, 0.123, 5.192], [0.971, 2.995, 9.364], [5.297, 0.058, 7.675], [2.272, 2.344, 8.534], [1.971, 1.234, 7.405], [5.749, 4.013, 6.9], [7.004, 6.656, 6.105], [5.32, 7.795, 11.366], [9.802, 2.146, 23.013], [4.42, 0.386, 19.316], [6.944, 3.858, 19.715], [0.299, 5.702, 19.341], [6.934, 0.415, 19.734], [3.404, 3.895, 23.44], [1.961, 7.394, 21.918], [4.552, 5.644, 23.006], [2.884, 3.92, 17.984], [6.933, 7.402, 19.709], [4.432, 7.417, 19.579], [9.8, 5.646, 23.022], [5.802, 5.644, 21.421], [5.844, 0.393, 23.387], [0.268, 2.154, 19.423], [1.7, 3.953, 19.713], [8.652, 7.397, 23.448], [1.727, 9.081, 17.907], [8.655, 0.402, 23.448], [1.69, 0.376, 19.769], [8.653, 3.894, 23.443], [4.55, 9.141, 23.012], [0.3, 9.113, 19.348], [0.551, 9.139, 21.436], [9.226, 3.914, 15.888], [8.34, 3.917, 17.867], [9.656, 3.985, 19.446], [0.595, 3.897, 23.386], [9.653, 7.377, 19.614], [4.124, 5.645, 17.747], [2.221, 0.546, 15.977], [3.079, 9.142, 21.624], [9.5, 2.148, 17.832], [1.636, 5.79, 17.769], [3.011, 7.38, 18.188], [8.331, 2.147, 21.624], [0.595, 0.396, 23.386], [7.217, 7.396, 21.914], [9.544, 5.796, 17.631], [3.403, 7.394, 23.439], [9.802, 9.145, 23.023], [5.568, 5.554, 19.278], [8.33, 9.148, 21.637], [3.076, 5.644, 21.623], [8.275, 0.442, 18.022], [0.558, 2.145, 21.431], [4.412, 3.844, 19.466], [6.986, 2.171, 17.689], [0.55, 5.649, 21.434], [3.082, 2.143, 21.63], [5.844, 3.901, 23.386], [5.585, 2.168, 19.195], [3.404, 0.392, 23.442], [5.554, 9.188, 19.312], [4.108, 2.22, 17.552], [4.239, 8.977, 17.514], [5.821, 2.937, 13.868], [7.218, 0.397, 21.92], [1.719, 7.366, 19.801], [8.329, 5.647, 21.633], [5.843, 7.39, 23.382], [8.183, 7.317, 18.078], [7.215, 3.897, 21.914], [2.829, 0.387, 17.968], [4.55, 2.144, 23.019], [9.668, 0.358, 19.524], [5.804, 2.15, 21.436], [0.767, 7.706, 15.389], [0.594, 7.396, 23.396], [5.804, 9.14, 21.429], [1.966, 3.894, 21.914], [1.967, 0.393, 21.915], [9.41, 9.037, 17.772], [0.242, 1.427, 13.878], [0.514, 5.533, 15.805], [8.924, 0.476, 16.035], [9.499, 8.888, 15.554], [7.867, 7.493, 15.959], [1.584, 2.094, 17.941], [2.446, 9.163, 14.554], [6.878, 9.229, 17.759], [8.273, 9.248, 13.788], [3.976, 2.061, 15.116], [10.312, 5.661, 13.545], [5.4, -0.026, 14.949], [5.789, 8.677, 15.868], [7.417, 1.18, 14.257], [0.336, 2.063, 15.985], [7.95, 5.406, 14.135], [6.969, 5.558, 17.788]]}, "notes_on_the_results": {"known_limit": "Where our DFT code holds a lanthanide's 4f shell in the core, it uses pslibrary's PAW files with an added f projector. That projector was set by agreement with VASP, so a repeat in VASP isn't wholly independent. "}, "run_times": ["melt and quench of 2 cells with the learned potential PET-MAD, 64 runs (162 atoms): 2,756 to 5,917 s each on 4 vCPUs (AMD EPYC, Intel Xeon).", "r²SCAN relaxation in our DFT code, 128 runs (162 atoms): 117 to 657 s each on 16 vCPUs (AMD EPYC, Intel Xeon).", "HSE06 single point in our DFT code, 3 runs (162 atoms): 577 to 1,061 s each on 16 vCPUs (AMD EPYC, Intel Xeon)."]}